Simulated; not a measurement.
{"formula": "SrMg6Ga2", "space_group": "P4/mmm", "property": "orbital make-up of the electronic states", "method": {"name": "r²SCAN, with Löwdin's projections of the states", "program": "our DFT code", "known_error": "In our tests on 61 crystals, our DFT code and VASP agreed within 0.05 eV on a centre and 1 point on a share nine times in ten, but another choice of orbitals often changes a share by 10 to 60% of itself, and typically moves a centre by 0.1 eV, or by 0.3 for an early metal's d and 0.7 for a metal's p."}, "notes": ["Our DFT code projects the states on free atoms' orbitals, made orthogonal by Löwdin's method, and our own script averages over energy, so counts and shares are approximate.", "A shell's centre is the mean energy of the middle 80% of its filled states, over all its element's atoms, and its marks are the means around their 10% and 90% points. Its count includes its share of the bonds, so a formally empty shell has one too.", "Energies are from the Fermi level, and states are counted down to −17 eV. A shell may have gaps between its marks, so its centre is a mean and needn't be a level. Weight in a distant band can pull a mark far out, and the centre too.", "Densities of states are of both spins, and are converged to about 5%, except beside narrow peaks and in dips. Those at the Fermi level are averaged over about 0.1 eV, so beside a steep edge they take in its tail.", "The empty d shell of Sr is projected on for the shares, and not for the counts.", "The d shell of Sr is wide enough to take in part of the neighbours' states, so its weight at the Fermi level can be too high."], "caution": "Some of these results are doubtful; see the notes after them.", "values": {"filled_shells": {"Ga 4s": {"electrons_per_atom": 1.5, "centre_eV": -6.14, "lower_mark_eV": -7.8, "upper_mark_eV": -2.1}, "Ga 4p": {"electrons_per_atom": 3.3, "centre_eV": -1.89, "lower_mark_eV": -4.9, "upper_mark_eV": -0.4}}, "states_at_the_fermi_level_per_eV_per_atom": 0.35, "mean_states_per_eV_per_atom_in_ranges_from_the_fermi_level": {"−1.5 to 0 eV": 0.46, "−0.3 to 0 eV": 0.39, "0 to 0.3 eV": 0.32, "0 to 1.5 eV": 0.38}, "shares_at_the_fermi_level_percent": {"Ga 4p": 34, "Sr 4d": 12, "Ga 4s": 3, "the rest": 51}, "states_at_the_fermi_level_per_eV_per_atom_of_its_element": {"Sr 4d": 0.38, "Ga 4s": 0.055, "Ga 4p": 0.53}}, "structure": {"cell": {"a": 4.551, "c": 10.206}, "sites": [["Sr", "1a", 0, 0, 0], ["Mg", "1b", 0, 0, 0.5], ["Mg", "1d", 0.5, 0.5, 0.5], ["Mg", "4i", 0, 0.5, 0.2816], ["Ga", "2h", 0.5, 0.5, 0.1236]], "relaxed_in": "r²SCAN", "starting_structure": "a calculated one from the Alexandria database"}, "ground_state": {"method": "r²SCAN", "program": "our DFT code", "energy_above_hull_meV_per_atom": 3, "magnetic_order": "none"}, "notes_on_the_results": {"notes": ["Within 1.5 eV of the Fermi level the density of states, per eV and atom and averaged over about 0.1 eV, is highest (0.56) at −0.50 eV. It stays above half of that from −2.93 to +0.33 eV, which reaches beyond those 1.5 eV. Within 1.5 eV of the Fermi level it is lowest (0.28) at +0.40 eV.", "The rest of the states lies in shells that aren't named, such as most elements' outer s, or in no orbital, as between the atoms. At the Fermi level it is so large that the named shells are a poor description. Most metals' empty p shells aren't projected on, so their neighbours' counts and shares take in part of that weight."]}, "run_times": {"this_property": ["Our DFT code, r²SCAN single point with density of states, 2 runs (9 atoms, 256 k-points, 1,575-point k-mesh for the density of states): 9 to 10 s each on 16 vCPUs (AMD EPYC).", "Of these, the runs added for the analysis of the shells (methods run: r²SCAN) used 2.7 vCPU-minutes.", "Of these, the runs added for the analysis of the Fermi level (methods run: r²SCAN) used 2.4 vCPU-minutes.", "A calculation may also rest on runs that weren't added for it."]}}